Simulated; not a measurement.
{"formula": "MnInO3", "space_group": "P2_1/m", "property": "electric field gradients and quadrupole couplings", "method": {"name": "r²SCAN+U (U = 1.7 eV on Mn)", "program": "dft", "known_error": "In our tests on 74 crystals, none a known magnet or with a U, 83 quadrupole couplings lay typically 10% from the measured ones, but small ones can be far off, and in four salts with nearly degenerate d orbitals Fe's Mössbauer splittings were mostly 1.6 to 3 times too large."}, "notes": ["The gradients are for atoms at rest. Vzz is the tensor's principal value of largest size. A coupling is the size of eQVzz/h, for the isotope's tabulated quadrupole moment Q (Stone, IAEA, INDC(NDS)-0833, 2021). A site's number counts its element's sites in the structure's order.", "Spin–orbit coupling is left out, which can move the gradients at and beside In. In our tests it moved some heavy elements' by next to nothing, and Bi's in Bi₂Se₃ by over half.", "The gradients are those of the magnetic state, whose order, uneven filling of the orbitals or slight distortion can give a site a gradient or an asymmetry that the structure's symmetry forbids. Where it makes a site's atoms differ, the largest is given. An NQR line leaves out the hyperfine field of that order, which would split it.", "The remaining notes are on the crystal's structure and ground state.", "Another structure of this formula, one from the Materials Project in space group P6_3cm, lies 65 meV per atom below the crystal.", "In our tests on oxides, the gap in r²SCAN with a U missed measured ones by 0.5 eV on average, and was about as often too wide as too narrow.", "r²SCAN+U can choose the wrong magnetic order, or give one to a crystal that really has none."], "caution": "Some of these results are doubtful; see the notes after them.", "values": {"sites": {"Mn": {"Vzz_1e21_V_per_m2": 5.42, "asymmetry": 0.28, "isotope": "55Mn", "quadrupole_coupling_size_MHz": 43.2, "highest_NQR_line_MHz": 12.8}, "In": {"Vzz_1e21_V_per_m2": 10.9, "asymmetry": 0.5, "Vzz_axis": "along c", "isotope": "115In", "quadrupole_coupling_size_MHz": 204, "highest_NQR_line_MHz": 33.3}, "O1": {"Vzz_1e21_V_per_m2": 1.84, "asymmetry": 0.38, "isotope": "17O", "quadrupole_coupling_size_MHz": 1.14, "highest_NQR_line_MHz": 0.332}, "O2": {"Vzz_1e21_V_per_m2": 3.01, "asymmetry": 0.02, "isotope": "17O", "quadrupole_coupling_size_MHz": 1.86, "highest_NQR_line_MHz": 0.558}, "O3": {"Vzz_1e21_V_per_m2": -6.09, "asymmetry": 0.87, "isotope": "17O", "quadrupole_coupling_size_MHz": 3.77, "highest_NQR_line_MHz": 1.02}}}, "structure": {"cell": {"a": 5.64, "b": 3.634, "c": 5.953, "beta": 104.39}, "sites": [["Mn", "2e", 0.2233, 0.25, 0.4951], ["In", "2e", 0.7538, 0.25, 0.0282], ["O", "2e", 0.1452, 0.25, 0.1627], ["O", "2e", 0.3804, 0.25, 0.8228], ["O", "2e", 0.8222, 0.25, 0.4799]], "relaxed_in": "r²SCAN+U (U = 1.7 eV on Mn)", "starting_structure": "a calculated one from the Alexandria database"}, "ground_state": {"method": "r²SCAN+U", "program": "dft", "energy_above_hull_meV_per_atom": 66, "magnetic_order": "antiferromagnetic"}, "notes_on_the_results": {"notes": ["By Löwdin's projections, In's p orbital along the axis of Vzz holds 0.39 electrons, and the two across it 0.40 each on average. These counts move charge from anions to cations, so they compare only between sites with like neighbours, and to about 0.03 electron. In our tests an imbalance of under 0.2 electron followed the gradient poorly.", "Where the asymmetry is near 1, Vzz's sign and axis say little.", "The remaining notes are on the crystal's structure and ground state.", "The electrons with a U may settle in several states, and this is the lowest that a search found in this cell."]}, "run_times": {"this_property": ["r²SCAN+U single point with electric field gradients (10 atoms, 320 k-points, spin-polarised): 33 s on 16 vCPUs (Intel Xeon).", "r²SCAN+U single point (10 atoms, 320 k-points, spin-polarised): 25 s on 16 vCPUs (Intel Xeon).", "Together these used 15 vCPU-minutes."]}}